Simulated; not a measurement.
{"fragment": "TiBr4", "formula": "TiBr4", "covered_by": "CH3CH(CH2)CH3*, 5 in the cell, or 3.6 a nm²", "abbreviations": {"CH3CH(CH2)CH3": "isobutyl, C4H9"}, "face": "Al₃Ti(110)", "about": "Part of a network of reactions for the thermal atomic layer deposition of Al3Ti on itself. The slab was cut from the crystal at rev-vdW-DF2's lattice (a = 3.833, c = 8.610 Å), and is 8.1 Å thick, with its lowest 57% of atoms held and Al outermost. In rev-vdW-DF2 it had the lowest surface energy of 23 endings of 9 low-index faces that aren't polar, each in its smallest cell, at chemical potentials midway between those of the film's equilibria with its two neighbouring solids. In rev-vdW-DF2's tests of this slab with Cl, CO and an adatom, a finer k-mesh than the energies' moved an energy of adsorption by up to 0.03 eV (1.9%), a wider cell (where the site was the same) by 0.007 eV (0.5%), and more held layers by 0.07 eV (4.5%), where the percentages are of those energies' mean size.", "method": "Plane-wave PAW DFT in our DFT code. rev-vdW-DF2 made the structures and vibrations, from starts that learned potentials proposed, and r²SCAN+rVV10, optB88-vdW and RPBE are single points on those structures. optB88-vdW is close kin to rev-vdW-DF2, so their agreement shows little. RPBE has no dispersion, so it binds large fragments too weakly, to the slab and to each other. A star marks what is adsorbed. Energies are electronic, with no zero-point energy unless they say so. PET-MAD ran with D3 dispersion. The slab is Al66Ti18, with its lowest 48 atoms held, in a cell of 1.40 nm² by 27.5 Å, with a dipole correction. Its k-mesh is 2×2 shifted for structures and 3×3 shifted for energies, which are extrapolated from a Gaussian smearing of 0.2 eV. Each energy had a search for lower electronic states. rev-vdW-DF2's also tested for a magnet, and the other methods have spin only where it found one. In a bond or a structure the slab's atoms are marked (s) and the layer's (l), and z is from the slab's highest atom under the layer alone. Atoms count as bonded within 1.22 times the sum of their covalent radii plus 0.1 Å, and hollows of different stacking aren't told apart. Wavenumbers are with the slab held still, so by the reduced mass the stretch of a bond to one of its atoms is too low, by up to about half where that atom is much the lighter. The layer is held still too, so the stretch of a heavy atom's bond to one of its light atoms can be several times too low. The layer's copies are spectators, and whatever the equation names is added to them. Every structure has that same count, which stay whole on the slab but are arranged anew, and its energy is taken against the layer alone, as its own search arranged it, which needn't be the lowest way. What is added can squeeze the spectators into the rest of a small cell, which can cost more than on a wide face at this coverage. Only a metal atom that is added, bare or in a complex, may bond to spectators, and not if one of its ligands is their like. Any other bond to one counts as another species, and so as another step. Whether such a layer would form, or last at a process's temperature, isn't tested here.", "the_layer_alone_in_rev-vdW-DF2": {"copies_by_their_bonds": {"C to 1 Al": 5}}, "known_errors": ["Against 9 binding energies of H, O and small molecules on Ru, Rh and Ir, derived from measurements, the mean absolute error was 0.33 eV (29% of the mean size) in rev-vdW-DF2, 0.49 (43%) in r²SCAN+rVV10, 0.33 (29%) in optB88-vdW and 0.29 (25%) in RPBE. In rev-vdW-DF2, all of them were too strong. RPBE's error is mostly that of NH₃ and two alkanes, which it binds too weakly or not at all. In rev-vdW-DF2, 7 differences between them of over 0.2 eV (0.61 on average) were 25% off, and 100% had the right sign. So rev-vdW-DF2 missed our pass mark (0.2 eV and 25%, with differences under 50% off and 85% right in sign). Trends between faces are barely tested. No measured case had a halogen, a precursor or a large ligand, or was on Mo or a compound.", "In all 26 whole reactions that were checked against tabulated enthalpies (of metal halides, carbonyls and RuO₄), all four methods put the way from the gaseous precursor to the film too far uphill, by a mean 1.6 to 1.9 eV a molecule (47% to 57% of the mean size). Their spread doesn't show this error, and how it's shared among the steps is unknown.", "That check is of clean faces. Among spectators only two values were checked, water's binding among O on Ru and CO's barrier to burning among O on Rh (with 0.44 of a layer, against the measured 0.5), and the mean absolute error was 0.18 eV (20% of the mean size) in rev-vdW-DF2, 0.33 (37%) in r²SCAN+rVV10, 0.18 (21%) in optB88-vdW and 0.27 (30%) in RPBE. These are too few for a pass.", "A lower arrangement may exist. A fragment that is no step's reactant has seldom had such a start.", "Of 161 random states and tops on covered faces, a search twice as long from another seed found one lower by over 0.1 eV for 29 (18%), by 1.12 eV at most, and only a higher one for 25. It found one for 1 of the 2 that had none.", "In 14 random cases with no spin in the narrower cells, VASP's r²SCAN+rVV10 gave the saddles' heights over their two ends within 0.008 eV of this program's on average (1.0% of their mean size), and 0.04 eV at worst."], "search": "The learned potential PET-MAD relaxed 56 starts, and then 72 changes to the lowest. The starts brought the free molecule down onto the layer or into a hole in it, or took its poses from the clean face, so a lower form may lie behind a barrier. Some were set aside, as one of the slab's atoms left its site (2 starts); two spectators came within bonding distance (1 start); it broke up (1 start); a spectator rose out of contact with the slab (1 start). Another learned potential relaxed the lowest again. DFT relaxed 5 of the proposed structures.", "reaction": "TiBr4(g) → TiBr4*", "its_energy_eV": {"covered": {"rev-vdW-DF2": -0.67, "r²SCAN+rVV10": -0.68, "optB88-vdW": -0.91, "RPBE": 0.36, "range": "1.27 eV, 194% of their mean size (0.24 eV without RPBE)", "signs": "differ, but only by RPBE's"}, "clean": {"rev-vdW-DF2": -2.3, "r²SCAN+rVV10": -2.47, "optB88-vdW": -2.31, "RPBE": -1.0}}, "rise_from_the_clean_face_eV": {"rev-vdW-DF2": 1.63, "r²SCAN+rVV10": 1.8, "optB88-vdW": 1.4, "RPBE": 1.37, "range": "0.43 eV, 28% of their mean size (0.40 eV without RPBE)", "signs": "agree"}, "in_rev-vdW-DF2": {"bonded": "no bond to the slab", "bonded_on_the_clean_face": "Ti to 4 Al and 1 Ti; Br to 1 Al (×4)", "bonds_to_the_slab_Å": "none, and the nearest contact is 3.55 Å", "own_bonds_Å": {"Ti1–Br2": 2.38, "Ti1–Br3": 2.34, "Ti1–Br4": 2.34, "Ti1–Br5": 2.34}, "bader_charge_e": -0.19, "bader_charges_e": {"Ti1": 1.72, "Br2": -0.53, "Br3": -0.46, "Br4": -0.46, "Br5": -0.46}, "work_function_eV": {"the_layer_alone": 4.36, "with_it": 4.77}, "moment_of_the_cell_μB": 0.17, "wavenumbers_cm-1": "14 15 23 23 27 35 67 67 81 82 85 200 350 367 374", "to_the_nearest_spectators_Å": ["Br5–H(l) 2.90", "Br4–H(l) 3.19", "Br4–H(l) 3.19"], "structure_Å": "Ti1 0.00 0.00 5.51; Br2 0.07 0.25 3.14; Br3 1.67 -1.49 6.18; Br4 0.30 2.08 6.52; Br5 -2.07 -0.88 6.16; H(l) -3.19 -0.24 3.56; H(l) 2.35 3.74 4.72; H(l) -2.31 3.07 4.99"}, "notes": ["TiBr4* is bound differently on the clean face (Ti to 4 Al and 1 Ti; Br to 1 Al (×4)), so the two faces' values are of unlike states."], "doubts": ["Some of these results are doubtful; see the notes after them."], "notes_on_the_results": {"doubts": ["TiBr4* had the program's warning on its electronic state: unconfirmed state.", "In rev-vdW-DF2 1 of 5 starts of TiBr4* didn't stay as they were. The lowest of those moved an atom of the surface by 2.0 Å, 0.09 eV above the given state.", "TiBr4* on the clean face has a moment in r²SCAN+rVV10 that differs from rev-vdW-DF2's by over 2 μB, so that energy may include the slab's own magnetism.", "TiBr4* on the clean face had the program's warning on its electronic state: unconfirmed state."]}, "run_times": ["a search for a fragment's layers with the learned potential PET-MAD (214 atoms): 10,254 s on 16 vCPUs (AMD EPYC).", "anneals by molecular dynamics, and relaxations with a learned potential, and not DFT (149 atoms): 94 s on one shared H100.", "relaxations with a learned potential, and not DFT, 2 runs (149 to 154 atoms): 2 s each on one shared H100.", "rev-vdW-DF2 relaxation of a slab in our DFT code, 9 runs (149 to 154 atoms): 114 to 532 s each on 16 vCPUs (AMD EPYC, Intel Xeon).", "rev-vdW-DF2 single point on a slab in our DFT code, with a search for lower electronic states, 2 runs (149 atoms): 36 to 365 s each on 16 vCPUs (AMD EPYC, Intel Xeon).", "a search for a fragment's poses with the learned potential PET-MAD (89 atoms): 945 s on 16 vCPUs (Intel Xeon).", "a search for a fragment's poses among spectators with the learned potential PET-MAD (154 atoms): 2,181 s on 16 vCPUs (AMD EPYC).", "r²SCAN+rVV10 single point on a slab in our DFT code, with a search for lower electronic states (149 atoms): 142 s on 16 vCPUs (AMD EPYC).", "optB88-vdW single point on a slab in our DFT code, with a search for lower electronic states (149 atoms): 52 s on 16 vCPUs (AMD EPYC).", "RPBE single point on a slab in our DFT code, with a search for lower electronic states (149 atoms): 54 s on 16 vCPUs (Intel Xeon).", "rev-vdW-DF2 single point on a slab in our DFT code, with a search for lower electronic states, 2 runs (154 atoms): 156 to 379 s each on 32 vCPUs (AMD EPYC, Intel Xeon).", "rev-vdW-DF2 force constants of an adsorbate by finite differences in our DFT code (154 atoms): 1,497 s on 16 vCPUs (Intel Xeon).", "r²SCAN+rVV10 single point on a slab in our DFT code, with a search for lower electronic states, 2 runs (154 atoms): 926 to 982 s each on 32 vCPUs (AMD EPYC).", "optB88-vdW single point on a slab in our DFT code, with a search for lower electronic states, 2 runs (154 atoms): 130 to 215 s each on 32 vCPUs (AMD EPYC, Intel Xeon).", "RPBE single point on a slab in our DFT code, with a search for lower electronic states, 2 runs (154 atoms): 110 to 149 s each on 32 vCPUs (AMD EPYC, Intel Xeon).", "rev-vdW-DF2 relaxation with a molecule's height held in our DFT code, with the learned potential PET-MAD choosing the steps, 2 runs (154 atoms): 928 to 1,221 s each on 16 vCPUs (Intel Xeon)."]}